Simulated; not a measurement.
{"material": "amorphous SiO₂/largely crystalline HfO₂ with an oxide layer of In, at 3.6×10¹⁴ cations/cm²", "family": "thinner and thicker dipole layers between amorphous silica and largely crystalline hafnia", "design": {"dopant": "In", "codopant": null, "share": 50, "cations": 4}, "added_cations_1e14_per_cm2": {"In": 3.63}, "method": "Learned potentials made this structure. NEP89 quenched the two films, and PET-MAD relaxed them, and then, with every mass set to 25 u, melted the middle of the stack at 5000 K, held it at 3200 K for 4.5 ps, cooled it to 1400 K in 9 ps and then to 100 K, and relaxed it. r²SCAN at 500 eV (PAW, Γ point, dipole correction) then relaxed it for up to 12 steps, towards 0.12 eV/Å. Atoms tagged 0 stayed where the potentials put them, and those tagged 2 moved as one body. The undoped stacks' and crystalline oxides' values were calculated beforehand in the DFT code, with the same PAW files. A threshold shift is the vacuum step of a blank, which is the same stack with a layer of HfO₂, less this stack's. The blank's layer has as many cations as this one. What HSE06 adds to the blank is taken from a blank with eight. No cell was tested for whether bonds still join the silica to the hafnia.", "check_against_measurements": "At this dose the method failed its check. With La, Al and Y, mean shifts from the blank were 0.165 V off, where predicting no shift gives 0.166, though the three came out in the measured order. From the stack with no layer, which wasn't the check's zero, they were 0.05 V off. The measured values were interpolated or scaled from other doses, and the other elements and quantities are unchecked at this one. No measured shift was compared for In.", "limits": "There is no silicon channel, gate metal or fixed charge, and the layer was put at the interface by hand. The potentials have no explicit long-range electrostatics. PET-MAD's energies favour large dipoles more than r²SCAN's do, so it probably exaggerates differences between layers. The slab's free faces can set its gap. The melt's height is fixed by an assumed volume for each oxide, which the added thickness mostly repeats.", "note": "This is one small glass. Its step scatters from glass to glass by 0.6 to 1.2 V, depending on the layer, so only the mean of many is a prediction. A state's shares are as the DFT code divides it among the atoms, and another division would give other shares.", "zero_of_the_shifts": "The blank only adds HfO₂ to HfO₂, which should shift nothing, yet its vacuum step lies 0.21 ± 0.05 V from that of the stack with no layer, for an unknown cause. So the zero of these shifts is unsure by about that much, and those from the blank were mostly more negative than the measured ones. This layer's mean shift is negative from the blank and positive from the stack with no layer, so the calculation doesn't show which way it moves a threshold.", "threshold_shift_of_all_cells_V": {"mean": -0.152, "standard_error": 0.062, "cells": 127, "mean_from_the_stack_with_no_layer": 0.06}, "r2SCAN": {"vacuum_step_hafnia_less_silica_eV": -1.742, "slab_gap_eV": 3.589, "highest_filled_state_shares": {"Si": 0.02, "O": 0.94, "Hf": 0.02, "In": 0.02}, "lowest_empty_state_shares": {"Si": 0.03, "O": 0.54, "Hf": 0.09, "In": 0.34}, "threshold_shift_V": 0.298, "largest_force_left_eV_per_angstrom": 0.319, "dopants": {"In": {"effective_coordination_number": 4.84, "oxygen_bond_angstrom": 2.13, "share_of_its_oxygens_on_Si": 0.59, "share_of_its_oxygens_on_Hf": 0.65}}, "Si_O_Si_bridges": 41, "oxygens_on_one_Si": 14, "O_O_bonds": 0}, "structure_from_the_learned_potentials": {"cell_angstrom": [10.5, 10.5, 28.0], "elements": "Si O O O O O O Si O Si O O Si O Si Si O O O O O O O Si O Si Si Si O Si O O Si O Si O O O Si Si O O O O O O Si Si O O O O O O Si Si O O O O O Si Si O O O O Si O Si O Si Hf O O Hf O O Hf Hf Hf O O Hf O O Hf O O O O O O Hf Hf O O Hf O O O O O O O O Hf O O Hf O O Hf Hf O O Hf O O O O O O Hf O Hf O O O Hf O O O Hf Hf Hf Hf O O O O O Hf Hf In In In O O In O O O O", "tags": "1110101010101110100110010101011000111110100101100001110011010011010000012111122211122211212122121112111211122212212212112221211112122121212122221111111111", "positions_angstrom": [[6.01, 6.164, 14.624], [3.688, 8.698, 10.215], [0.657, 5.36, 14.145], [4.388, 4.452, 6.286], [1.682, 7.017, 11.067], [7.135, 4.186, 6.219], [2.345, 3.716, 11.398], [8.097, 5.47, 6.594], [7.166, 2.536, 12.399], [2.338, 1.19, 6.03], [6.254, 1.33, 10.049], [5.652, 2.505, 7.663], [5.118, 8.08, 9.815], [7.51, 5.79, 10.631], [9.741, 6.098, 13.699], [0.326, 8.301, 8.655], [8.124, 10.314, 11.788], [5.387, 7.601, 8.263], [7.51, 8.94, 7.197], [5.727, 9.689, 12.997], [1.935, 7.506, 15.189], [2.685, 3.723, 7.998], [7.8, 0.941, 7.787], [0.776, 3.482, 10.914], [9.202, 10.196, 5.642], [6.508, 2.692, 10.924], [0.176, 9.542, 5.973], [1.281, 6.029, 15.45], [9.549, 5.746, 5.893], [3.624, 2.716, 11.243], [9.862, 6.71, 12.237], [5.148, 8.707, 6.002], [6.307, 1.23, 8.435], [0.181, 9.492, 7.587], [2.226, 8.546, 10.893], [6.087, 5.7, 13.049], [9.882, 7.578, 9.823], [5.209, 6.81, 10.831], [7.405, 4.873, 9.303], [5.132, 10.328, 6.258], [8.529, 5.159, 13.997], [1.743, 5.409, 6.058], [5.978, 4.854, 8.5], [0.155, 4.945, 10.507], [0.517, 6.892, 7.865], [3.391, 1.909, 9.823], [6.535, 6.504, 11.7], [0.481, 6.482, 6.291], [0.49, 7.967, 5.505], [2.345, 2.781, 5.573], [3.814, 0.568, 5.713], [6.224, 9.161, 10.319], [1.336, 9.119, 9.659], [10.409, 2.7, 11.999], [2.765, 4.144, 6.428], [6.256, 7.944, 6.933], [7.602, 3.399, 9.932], [7.281, 7.826, 12.258], [8.501, 5.274, 8.169], [5.083, 3.47, 11.077], [6.557, 0.323, 5.595], [7.849, 10.387, 6.526], [6.877, 9.351, 11.809], [2.142, 9.275, 12.384], [1.267, 0.123, 5.401], [0.882, 2.61, 9.538], [5.297, 0.058, 7.884], [2.272, 2.344, 8.743], [1.971, 1.234, 7.614], [5.749, 4.013, 7.109], [7.004, 6.656, 6.314], [0.13, 6.524, 10.841], [10.044, 2.136, 22.164], [4.971, 0.504, 18.127], [7.373, 3.833, 19.012], [10.363, 5.843, 18.666], [10.451, 9.185, 16.483], [3.646, 3.885, 22.591], [2.203, 7.384, 21.069], [4.794, 5.633, 22.157], [3.42, 4.088, 17.437], [5.132, 8.582, 16.964], [2.613, 5.304, 16.041], [10.042, 5.635, 22.173], [6.044, 5.634, 20.572], [6.086, 0.383, 22.538], [0.747, 9.191, 14.578], [2.251, 3.928, 18.963], [8.894, 7.387, 22.599], [4.478, 5.971, 17.765], [8.897, 0.392, 22.599], [1.761, 0.367, 18.897], [8.895, 3.884, 22.594], [4.792, 9.131, 22.163], [0.883, 8.997, 18.394], [0.793, 9.129, 20.587], [10.151, 1.313, 17.311], [0.893, 2.287, 18.447], [10.217, 3.906, 18.504], [0.837, 3.887, 22.537], [6.877, 7.432, 18.936], [9.735, 10.396, 14.23], [9.767, 7.48, 14.632], [3.321, 9.132, 20.775], [9.638, 7.818, 18.467], [2.63, 9.04, 17.263], [3.603, 7.338, 16.575], [8.573, 2.137, 20.775], [0.837, 0.386, 22.537], [7.459, 7.386, 21.066], [7.26, 1.745, 16.65], [3.645, 7.384, 22.59], [10.044, 9.135, 22.174], [6.465, 5.484, 18.316], [8.572, 9.138, 20.788], [3.318, 5.634, 20.774], [8.857, 0.696, 16.028], [0.8, 2.134, 20.582], [5.209, 3.541, 17.849], [7.468, 0.338, 18.997], [0.792, 5.638, 20.586], [3.324, 2.133, 20.781], [6.086, 3.89, 22.538], [6.453, 2.053, 18.371], [3.646, 0.382, 22.594], [6.302, 9.306, 18.427], [2.582, 2.233, 17.009], [2.186, 10.463, 14.983], [0.228, 6.152, 16.683], [7.46, 0.387, 21.071], [1.68, 7.205, 18.861], [8.571, 5.637, 20.784], [6.085, 7.38, 22.533], [8.862, 7.579, 16.496], [7.457, 3.887, 21.066], [3.408, 0.342, 16.773], [4.792, 2.134, 22.17], [7.688, 9.413, 16.584], [6.046, 2.14, 20.587], [4.706, 0.179, 15.247], [0.836, 7.386, 22.547], [6.046, 9.13, 20.58], [2.208, 3.883, 21.065], [2.209, 0.383, 21.067], [6.074, 9.106, 15.046], [9.075, 1.356, 12.665], [3.672, 10.478, 13.335], [3.752, 1.758, 12.503], [6.04, 4.757, 15.439], [7.306, 3.56, 14.29], [8.232, 5.881, 17.421], [8.666, 2.107, 14.588], [4.662, 7.082, 14.855], [7.118, 7.252, 15.195]]}, "structure_after_r2SCAN": {"cell_angstrom": [10.5, 10.5, 28.0], "elements": "Si O O O O O O Si O Si O O Si O Si Si O O O O O O O Si O Si Si Si O Si O O Si O Si O O O Si Si O O O O O O Si Si O O O O O O Si Si O O O O O Si Si O O O O Si O Si O Si Hf O O Hf O O Hf Hf Hf O O Hf O O Hf O O O O O O Hf Hf O O Hf O O O O O O O O Hf O O Hf O O Hf Hf O O Hf O O O O O O Hf O Hf O O O Hf O O O Hf Hf Hf Hf O O O O O Hf Hf In In In O O In O O O O", "tags": "1110101010101110100110010101011000111110100101100001110011010011010000012111122211122211212122121112111211122212212212112221211112122121212122221111111111", "positions_angstrom": [[6.353, 6.13, 14.501], [3.724, 8.625, 10.208], [0.934, 5.297, 13.764], [4.388, 4.452, 6.286], [1.562, 7.083, 11.181], [7.135, 4.186, 6.219], [2.395, 3.843, 11.236], [8.097, 5.47, 6.594], [7.252, 2.458, 12.466], [2.338, 1.19, 6.03], [6.295, 1.368, 10.055], [5.652, 2.505, 7.663], [5.169, 8.048, 9.811], [7.573, 5.952, 10.466], [9.921, 5.924, 13.56], [0.326, 8.301, 8.655], [8.287, 10.359, 11.523], [5.387, 7.601, 8.263], [7.51, 8.94, 7.197], [5.879, 9.823, 12.764], [2.244, 7.472, 14.807], [2.685, 3.723, 7.998], [7.8, 0.941, 7.787], [0.826, 3.596, 10.773], [9.202, 10.196, 5.642], [6.567, 2.692, 11.0], [0.176, 9.542, 5.973], [1.639, 5.968, 15.029], [9.549, 5.746, 5.893], [3.644, 2.799, 11.192], [9.659, 6.308, 12.04], [5.148, 8.707, 6.002], [6.307, 1.23, 8.435], [0.181, 9.492, 7.587], [2.254, 8.524, 10.849], [6.479, 5.618, 12.961], [9.856, 7.645, 9.817], [5.285, 6.848, 10.912], [7.408, 4.883, 9.29], [5.132, 10.328, 6.258], [8.809, 5.064, 14.268], [1.743, 5.409, 6.058], [5.978, 4.854, 8.5], [0.295, 5.014, 10.167], [0.517, 6.892, 7.865], [3.425, 1.936, 9.804], [6.693, 6.558, 11.651], [0.481, 6.482, 6.291], [0.49, 7.967, 5.505], [2.345, 2.781, 5.573], [3.814, 0.568, 5.713], [6.309, 9.145, 10.178], [1.394, 9.09, 9.608], [10.389, 2.956, 11.885], [2.765, 4.144, 6.428], [6.256, 7.944, 6.933], [7.632, 3.473, 10.038], [7.387, 7.919, 12.198], [8.501, 5.274, 8.169], [5.14, 3.475, 11.124], [6.557, 0.323, 5.595], [7.849, 10.387, 6.526], [7.024, 9.419, 11.613], [2.244, 9.333, 12.292], [1.267, 0.123, 5.401], [0.88, 2.559, 9.521], [5.297, 0.058, 7.884], [2.272, 2.344, 8.743], [1.971, 1.234, 7.614], [5.749, 4.013, 7.109], [7.004, 6.656, 6.314], [0.081, 6.499, 10.74], [10.389, 2.091, 21.718], [5.285, 0.456, 17.781], [7.646, 3.784, 18.549], [10.643, 5.718, 18.229], [10.684, 9.142, 16.127], [3.991, 3.84, 22.144], [2.548, 7.339, 20.623], [5.139, 5.588, 21.711], [3.7, 4.071, 17.037], [5.391, 8.494, 16.663], [2.991, 5.249, 15.565], [10.387, 5.59, 21.726], [6.389, 5.589, 20.126], [6.431, 0.338, 22.092], [1.051, 9.143, 14.186], [2.499, 3.949, 18.536], [9.239, 7.342, 22.153], [4.723, 5.9, 17.468], [9.242, 0.347, 22.152], [2.18, 0.34, 18.453], [9.24, 3.839, 22.148], [5.138, 9.086, 21.716], [1.192, 8.942, 17.998], [1.138, 9.084, 20.141], [10.411, 1.106, 17.11], [1.179, 2.252, 18.03], [10.45, 3.787, 18.11], [1.182, 3.842, 22.091], [7.219, 7.367, 18.451], [9.956, 10.266, 13.873], [10.071, 7.408, 14.31], [3.666, 9.087, 20.329], [9.999, 7.745, 18.128], [2.904, 9.005, 16.872], [3.844, 7.287, 16.304], [8.918, 2.092, 20.329], [1.182, 0.34, 22.091], [7.804, 7.341, 20.619], [7.536, 1.81, 16.128], [3.99, 7.338, 22.143], [10.389, 9.09, 21.728], [6.79, 5.415, 17.777], [8.917, 9.093, 20.342], [3.663, 5.589, 20.327], [9.232, 0.565, 15.694], [1.145, 2.089, 20.135], [5.421, 3.384, 17.467], [7.803, 0.316, 18.545], [1.137, 5.593, 20.139], [3.669, 2.088, 20.334], [6.432, 3.845, 22.091], [6.746, 1.995, 17.952], [3.991, 0.337, 22.147], [6.62, 9.254, 18.018], [2.792, 2.243, 16.615], [2.364, 10.477, 14.769], [0.641, 6.06, 16.31], [7.805, 0.342, 20.624], [2.087, 7.191, 18.424], [8.916, 5.592, 20.338], [6.43, 7.335, 22.087], [9.181, 7.553, 16.178], [7.802, 3.842, 20.619], [3.613, 0.353, 16.549], [5.137, 2.089, 21.723], [7.948, 9.418, 16.222], [6.391, 2.095, 20.141], [4.928, 0.157, 15.036], [1.181, 7.341, 22.101], [6.392, 9.085, 20.134], [2.553, 3.838, 20.618], [2.554, 0.338, 20.62], [6.276, 9.071, 14.743], [9.268, 1.378, 12.428], [3.865, 10.578, 13.185], [3.607, 1.888, 12.493], [6.418, 4.844, 15.507], [7.705, 3.356, 14.495], [8.691, 5.796, 17.123], [9.298, 2.092, 14.388], [4.983, 7.033, 14.597], [7.414, 7.266, 15.017]]}, "run_times": ["melt and quench of 2 cells with the learned potential PET-MAD, 64 runs (154 atoms): 1,990 to 5,156 s each on 4 vCPUs (AMD EPYC, Intel Xeon).", "r²SCAN relaxation, 127 runs (154 atoms): 94 to 569 s each on 16 vCPUs (AMD EPYC, Intel Xeon).", "HSE06 single point, 4 runs (154 atoms): 332 to 412 s each on 16 vCPUs (AMD EPYC)."]}